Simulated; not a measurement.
{"formula": "RbNa2LiF4", "space_group": "Cmcm", "property": "relaxed structure and formation energy", "method": {"name": "r²SCAN", "program": "dft", "known_error": "On oxides and halides in our tests, it missed measured formation enthalpies by 0.07 eV per atom and volumes by 1% on average. Its competing phases and elements may have used any of our builds. Put on one zero, their energies agreed within 0.13 meV per atom in nine of ten, but about one magnetic run in fifty ended in another state."}, "notes": ["A learned potential took the relaxation's first steps, and DFT finished it. No distortion of lower symmetry was looked for, except any that an order of spins or orbitals brings, so the crystal may be unstable against one.", "The hull is built from a list of measured and predicted phases of these elements, in the same method. Most of those were relaxed by a learned potential and then loosely by DFT, which in a few left the potential's cell as it was.", "A label such as F1 counts that element's sites, in the structure's order.", "The formation energy is relative to bcc Rb, bcc Na, bcc Li and F₂ molecules.", "Our list of phases has no other structure of this formula, so none was compared.", "The gap of a halide in r²SCAN is typically 25 to 35% too narrow, by our tests."], "values": {"formation_energy_eV_per_atom": -2.964, "energy_above_hull_meV_per_atom": 22, "cohesive_energy_eV_per_atom": 3.96, "band_gap_eV": 7.18, "gap_is_direct": true, "least_direct_gap_eV": 7.18, "density_g_per_cm3": 3.23, "volume_Å3_per_atom": 13.78, "magnetic_order": "none", "dimensions_of_bonding": 3, "is_polar": false, "nearest_neighbours_Å": {"Li–F": 1.81, "Na–F": 2.25, "Rb–F": 2.81}, "neighbours": {"Rb": "8 F (6 at 2.81 and 2 at 3.06 Å) [1 more F at 3.55 Å]", "Na": "6 F at 2.25 to 2.37 Å [NaF₆ octahedron, angles 77 to 103°]", "Li": "4 F (2 at 1.81 and 2 at 1.89 Å) [LiF₄ tetrahedron, angles 105 to 126°]", "F1": "4 Na at 2.33 Å and 2 Rb at 3.06 Å", "F2": "2 Li at 1.89 Å (126° apart), 2 Na at 2.37 Å and 2 Rb at 2.81 Å", "F3": "1 Li at 1.81 Å, 3 Na (1 at 2.25 and 2 at 2.34 Å) and 2 Rb at 2.81 Å"}, "shortest_distances_of_other_pairs_Å": {"Na–Li": 2.9, "Rb–Li": 3.11, "Na–Na": 3.23, "Rb–Rb": 3.37, "Li–Li": 3.37, "Rb–Na": 3.74}, "lowest_mixture_of_other_formulas": [{"formula": "NaF", "space_group": "Fm-3m", "share_of_atoms": 0.5, "formation_energy_eV_per_atom": -2.951, "structure_is_from": "the Materials Project"}, {"formula": "LiF", "space_group": "Fm-3m", "share_of_atoms": 0.25, "formation_energy_eV_per_atom": -3.171, "structure_is_from": "the Materials Project"}, {"formula": "RbF", "space_group": "Fm-3m", "share_of_atoms": 0.25, "formation_energy_eV_per_atom": -2.87, "structure_is_from": "the Materials Project"}], "energy_above_that_mixture_meV_per_atom": 22}, "structure": {"cell": {"a": 3.369, "b": 11.595, "c": 11.289}, "sites": [["Rb", "4c", 0, 0.1026, 0.25], ["Na", "8f", 0, 0.3674, 0.044], ["Li", "4c", 0, 0.8342, 0.25], ["F", "4a", 0, 0, 0], ["F", "4c", 0, 0.4089, 0.25], ["F", "8f", 0, 0.253, 0.6168]], "relaxed_in": "r²SCAN", "before_relaxation": {"source": "a calculated one from the Alexandria database", "space_group": "Cmcm", "cell": {"a": 3.445, "b": 11.765, "c": 11.566}, "sites": [["Rb", "4c", 0, 0.1047, 0.25], ["Na", "8f", 0, 0.3658, 0.0439], ["Li", "4c", 0, 0.8356, 0.25], ["F", "4a", 0, 0, 0], ["F", "4c", 0, 0.4119, 0.25], ["F", "8f", 0, 0.2531, 0.6172]]}}, "notes_on_the_results": {"notes": ["Through its 6 F, Na shares edges with 5 Na and 2 Li, and corners with 3 Na (Na–F–Na 157 to 180°) and 1 Li. Through its 4 F, Li shares edges with 4 Na, and corners with 2 Na and 2 Li (Li–F–Li 126°). That count leaves out Rb.", "No moments survive from a start with parallel spins.", "The band gap is direct, at Γ."]}, "run_times": {"relaxation_and_ground_state": ["The learned potential PET-MAD, first guess at the structure, which DFT may not use (16 atoms): 11 s on 4 vCPUs (Intel Xeon).", "r²SCAN single point, 2 runs (16 atoms): 13 s (192 k-points) and 14 s (48 k-points, spin-polarised) on 4 vCPUs (AMD EPYC).", "r²SCAN relaxation (16 atoms, 48 k-points, 5 steps): 8 s on 4 vCPUs (AMD EPYC).", "r²SCAN single point with band energies (16 atoms, 48 k-points, bands at 70 k-points): 3 s on 16 vCPUs (AMD EPYC).", "r²SCAN single point with band energies (16 atoms, 48 k-points, bands at 10 k-points): 5 s on 4 vCPUs (AMD EPYC).", "Together these used 4.2 vCPU-minutes."]}}